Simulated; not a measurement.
{"formula": "La4PdAgAu2", "space_group": "R-3m", "property": "plasma frequency and Fermi velocity", "method": {"name": "r²SCAN", "program": "The DFT code and BoltzTraP2 26.3.1", "known_error": "In our tests on 28 metals, its plasma frequencies missed the measured ones by 13% in the median and were mostly too high, most of all in the magnets Fe and FeSn, at 1.7 and 2.6 times the measured."}, "notes": ["BoltzTraP2 interpolated the bands from 5538 irreducible k-points. The sums over the Fermi surface are at 300 K, without spin–orbit coupling. The plasma frequency is Drude's, unscreened. All electrons are taken to have one mean free path λ, which isn't calculated. Correlations that make electrons heavier are left out."], "structure": {"cell": {"a": 5.316, "c": 25.978}, "sites": [["La", "6c", 0, 0, 0.12], ["La", "6c", 0, 0, 0.3699], ["Pd", "3a", 0, 0, 0], ["Ag", "3b", 0, 0, 0.5], ["Au", "6c", 0, 0, 0.243]], "relaxed_in": "r²SCAN", "starting_structure": "a calculated one from the Alexandria database"}, "values": {"plasma_frequency_eV": 4.46, "rms_fermi_velocity_1e5_m_per_s": 4.8, "resistivity_times_mean_free_path_1e-16_ohm_m2": 12.7, "lowest_plasma_frequency_eV": 4.25, "highest_plasma_frequency_eV": 4.56, "resistivity_times_mean_free_path_along_best_axis_1e-16_ohm_m2": 12.2, "resistivity_times_mean_free_path_along_worst_axis_1e-16_ohm_m2": 13.9}, "ground_state": {"method": "r²SCAN", "program": "dft", "energy_above_hull_meV_per_atom": 54, "magnetic_order": "none"}, "notes_on_the_results": {"notes": ["The plasma frequency is 4.56 eV in the ab plane and 4.25 along c, with a root mean square of 4.46. On their own k-mesh, these sums have 0.87 states per eV and atom at the Fermi level.", "The resistivity times λ is 12.2 × 10⁻¹⁶ Ω m² in the ab plane and 13.9 along c, with a harmonic mean of 12.7."]}, "run_times": {"this_property": ["r²SCAN single point with band energies (8 atoms, 256 k-points, bands at 48 k-points): 18 s on 4 vCPUs (AMD EPYC).", "r²SCAN single point with band energies, 15 runs (8 atoms, 256 k-points): from 11 s (bands at 132 k-points) to 35 s (bands at 1,107 k-points) on 16 vCPUs (AMD EPYC), summing to 6.1 min.", "BoltzTraP2, band interpolation and Boltzmann transport, 5 runs (8 atoms, 7 bands): from 4 s (48 irreducible k-points) to 23 s (1,794 irreducible k-points) on 4 vCPUs (AMD EPYC), summing to 43 s.", "BoltzTraP2, band interpolation and Boltzmann transport (8 atoms, 7 bands, 5,538 irreducible k-points): 2.1 min on 32 vCPUs (AMD EPYC).", "Together these used 2.8 vCPU-hours."]}}